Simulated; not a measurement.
{"formula": "HfO2", "space_group": "Pbca", "property": "large polarons", "method": {"name": "r²SCAN, by Fröhlich's model and Feynman's solution of it, from the band masses, the Born charges and the vibrations at Γ", "program": "dft", "known_error": "In our tests on six simple semiconductors and halides, the electrons' coupling lay within 20% of the value that follows from measurements in five (listed by Devreese, arXiv:cond-mat/0004497) and was half of it in CuCl (whose measured phonon we took from memory), and holes, edges of d or f bands and compounds of Pb, Bi or Po weren't tested."}, "notes": ["Spin–orbit coupling is left out. Where an edge is made of the levels of Hf, other than s levels, it can change that carrier's mass severalfold, and the other values change with the mass.", "Masses are in electron masses, at the polar phonons' energy from each band edge, and α is the Fröhlich coupling. The model leaves out short-range forces, which can trap a carrier whatever its α.", "Here k is in the reciprocal vectors of the cell that is given.", "The remaining notes are on the crystal's structure and ground state.", "The measured crystal that matches it was made under high pressure, and may be only metastable at normal pressure.", "A real form can lie above another if it is made at high pressure or temperature. DFT can also misrank two forms, as r²SCAN puts rutile above anatase, and hcp Co above bcc.", "The gap in r²SCAN is typically 20 to 30% too narrow, by our tests."], "structure": {"cell": {"a": 5.063, "b": 10.012, "c": 5.23}, "sites": [["Hf", "8c", 0.2453, 0.1155, 0.0351], ["O", "8c", 0.0023, 0.0229, 0.7385], ["O", "8c", 0.1275, 0.7102, 0.3742]], "relaxed_in": "r²SCAN", "starting_structure": "a measured one from the Crystallography Open Database"}, "values": {"electron_frohlich_coupling": 2.5, "electron_polaron_binding_meV": 203, "electron_polaron_mass_m_e": 2.4, "hole_frohlich_coupling": null, "hole_polaron_binding_meV": null, "hole_polaron_mass_m_e": null, "mean_longitudinal_polar_phonon_meV": 78}, "ground_state": {"method": "r²SCAN", "program": "dft", "energy_above_hull_meV_per_atom": 15, "magnetic_order": "none"}, "notes_on_the_results": {"notes": ["ε∞ is 4.73 and ε₀ is 20.7, and 1/ε∞ − 1/ε₀, as a mean over directions, is 0.163. The longitudinal polar modes that screen most lie between 64 and 95 meV.", "Electrons, at a point near k = (0.36, 0, 0.19): the conductivity mass is 1.4, and α uses ⟨√m⟩² = 1.3. Summed over the polar modes, α is 2.50, and with a mean phonon of 79 meV the length √(ħ/2mω) is 6.0 Å. The polaron is bound by 203 meV, and its mass is 2.4.", "Holes, at Γ: the conductivity mass is 3.6, and α uses ⟨√m⟩² = 4.4, over 2 bands. Summed over the polar modes, α is 4.55, and with a mean phonon of 78 meV the length √(ħ/2mω) is 3.3 Å. The polaron is bound by 381 meV, and its mass is 13. With the band's anisotropy, the coupling adds to the polaron's mass, to first order, as α = 5.10 would in a round band. The bands' mixing, which is left out, would make the polaron heavier. By direction and band, the masses run from about 2.1 to 19 or more, so one mass stands for them only roughly. So heavy a carrier, with so short a length, may really be a small polaron, which this model doesn't describe. The band is no ellipsoid, and by a rough estimate its warping could change the polaron's mass by over a fifth. None of these numbers for the holes counts as a value, since in r²SCAN another valley, or a flat stretch of the band, lies within 0.05 eV of their edge, and the model leaves that out.", "Each band within 0.12 eV of an edge is calculated out to 0.4 Å⁻¹ from it, and interpolated smoothly between the calculated directions. The conductivity mass is from the carriers' mean squared speed in those bands, by Boltzmann's weights. Their kT is set to two fifths of the phonons' energy, so that a parabolic band's current would be carried at that energy.", "For the coupling and the range of masses, a band is taken as a parabola in each direction, which understates α and the polaron's mass where it flattens further out. Where it doesn't reach the phonons' energy, the parabola is fitted where it comes nearest to that, and is rough. In the coupling, a split-off band counts by its Boltzmann factor at 300 K, or is left out if it's over 0.04 eV away and flat in some direction. A polaron's mass is the conductivity mass times the factor that Feynman's whole solution gives for the ellipsoid that best fits its band.", "The remaining notes are on the crystal's structure and ground state.", "The crystal lies 15 meV per atom above another structure of this formula, a measured one (COD 1528988) in space group P2_1/c."]}, "run_times": {"this_property": ["r²SCAN DFPT Γ-point phonons, permittivity and Born charges with their ground state (24 atoms, 48 k-points): 13 min on 16 vCPUs (AMD EPYC).", "r²SCAN single point with band energies, 2 runs (24 atoms, 48 k-points): 15 s (bands at 56 k-points) and 33 s (bands at 197 k-points) on 16 vCPUs (AMD EPYC).", "r²SCAN single point with band energies (24 atoms, 48 k-points, bands at 1 k-point): 8 s on 4 vCPUs (AMD EPYC).", "Together these used 3.8 vCPU-hours."]}}